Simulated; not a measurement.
{"formula": "YSiF7", "space_group": "P2_1", "property": "spontaneous polarisation and its reversal", "method": {"name": "r²SCAN, by the Berry phase along a path from a relaxed non-polar structure, at 0 K", "program": "The DFT code, with our own scripts for that structure, the path, the branch and the barrier", "known_error": "In our tests on 22 ferroelectric phases, the polarisation at 0 K was typically 28% from the one measured at finite temperature and usually too high, by half or more in all five with barriers under 5 meV per atom. At worst it was 6.6 times the measured one in SrBi₂Ta₂O₉ and 3.5 times in Sn₂P₂S₆, or 1.9 and 2.3 times other published values, which we took up only after seeing those misses. No measurement tests the barrier or the field."}, "notes": ["The polarisation is the change from the reference, a non-polar structure halfway to the reversed crystal, on the one branch that the Berry phase follows over 6 points of a path from there to the crystal, which are interpolated and not relaxed. It is the charge that this route carries, and one that moves other atoms, or turns whole molecules, can give another size or the opposite sign.", "The reference was relaxed with its symmetry held, and is given with its own axes, origin and order of sites.", "The shifts of the crystal's sites run from the reference to the crystal, and are measured from the mean of the F atoms.", "The reference is the top of the path. Another route could be easier.", "The ideal field comes from the path's steepest slope of the energy against the polarisation, with the whole crystal turning over at once. Real crystals switch at far lower fields, by moving the walls between domains, if they don't break down first.", "Of six far references that were found, DFT was given only the two that a learned potential, PET-OMat, chose after relaxing each itself. No value here is the potential's.", "References were sought only in the crystal's primitive cell. An antipolar order that needs a larger cell wasn't tried, and could lie far lower, even below the crystal.", "The remaining notes are on the crystal's structure and ground state.", "The gap of a halide in r²SCAN is typically 25 to 35% too narrow, by our tests."], "caution": "Some of these results are doubtful; see the notes after them.", "structure": {"cell": {"a": 5.729, "b": 5.166, "c": 7.67, "beta": 101.69}, "sites": [["Y", "2a", 0.1661, 0, 0.1877], ["Si", "2a", 0.3053, 0.0175, 0.7191], ["F", "2a", 0.0842, 0.7999, 0.7123], ["F", "2a", 0.105, 0.263, 0.7017], ["F", "2a", 0.0969, 0.6333, 0.0365], ["F", "2a", 0.2646, 0.0054, 0.4958], ["F", "2a", 0.3514, 0.0349, 0.9439], ["F", "2a", 0.485, 0.281, 0.2628], ["F", "2a", 0.48, 0.7413, 0.2801]], "relaxed_in": "r²SCAN", "starting_structure": "a guess, made by putting other elements into another crystal's structure, and relaxing or resizing it with learned potentials"}, "values": {"spontaneous_polarisation_μC_per_cm2": 15.7, "switching_barrier_upper_bound_meV_per_atom": 11.8, "polar_well_depth_upper_bound_meV_per_atom": 11.8, "ideal_switching_field_upper_bound_MV_per_cm": 14.9, "its_components_along_the_axes_μC_per_cm2": {"b": -15.7}, "quanta_between_branches_μC_per_cm2": {"b": 37.2}, "shifts_along_the_polarisation_Å": {"Y": 0.19, "Si": 0.1, "F1": -0.02, "F2": 0.08, "F3": -0.5, "F4": 0.16, "F5": 0.01, "F6": 0.09, "F7": 0.18}, "reference_band_gap_eV": 8.53, "reference_energy_above_the_crystal_meV_per_atom": 11.8, "reference_structure": {"space_group": "P2_1/m", "cell": {"a": 5.857, "b": 4.918, "c": 7.629, "beta": 101.73}, "sites": [["Y", "2e", 0.1657, 0.25, 0.1815], ["Si", "2e", 0.3044, 0.25, 0.7173], ["F", "2e", 0.2621, 0.25, 0.493], ["F", "2e", 0.3479, 0.25, 0.945], ["F", "2e", 0.8862, 0.25, 0.9482], ["F", "4f", 0.0976, 0.0094, 0.7086], ["F", "4f", 0.4881, 0.5107, 0.2723]]}}, "ground_state": {"method": "r²SCAN", "program": "dft", "energy_above_hull_meV_per_atom": 10, "magnetic_order": "none"}, "notes_on_the_results": {"notes": ["The path has a gap at every point that was calculated.", "The search went on to far references, which take a large shear, or a shift of over 1.2 Å for some atom or 0.56 Å as a root mean square. Their paths' values are printed only for comparison, since a real crystal may well not switch by so long a route.", "A far one, in space group C222_1, lies 215 meV per atom above the crystal. Its unrelaxed path's barrier is 386 meV per atom, and it carries 2.9 μC/cm².", "The remaining notes are on the crystal's structure and ground state.", "The crystal lies 10 meV per atom above another structure of this formula, one built by analogy with a form of YPtF₇, in space group P2_1/c."]}, "run_times": {"this_property": ["r²SCAN relaxation, 4 runs (18 atoms): from 11 s (168 k-points, 2 steps) to 19 s (54 k-points, 17 steps) on 16 vCPUs (Intel Xeon), summing to 56 s.", "r²SCAN relaxation, 3 runs (18 atoms): from 16 s (48 k-points, 2 steps) to 55 s (36 k-points, 14 steps) on 4 vCPUs (Intel Xeon), summing to 87 s.", "r²SCAN single point (18 atoms, 180 k-points): 6 s on 16 vCPUs (AMD EPYC).", "r²SCAN single point with band energies, 2 runs (18 atoms, 48 k-points): 9 s (bands at 99 k-points) and 9 s (bands at 71 k-points) on 16 vCPUs (Intel Xeon).", "r²SCAN single point with band energies, 2 runs (18 atoms, 48 k-points): 15 s (bands at 10 k-points) and 17 s (bands at 36 k-points) on 4 vCPUs (Intel Xeon).", "r²SCAN single point with Berry-phase polarisation, 7 runs (18 atoms): from 17 s (100 k-points) to 49 s (150 k-points) on 4 vCPUs (Intel Xeon), summing to 3.0 min.", "r²SCAN single point with Berry-phase polarisation, 10 runs (18 atoms, 150 k-points): 7 to 17 s each on 16 vCPUs, summing to 1.9 min.", "The learned potential PET-OMat, screening of polarisation-switching paths (18 atoms, 6 paths): 48 s on 4 vCPUs (AMD EPYC).", "Together these used 75 vCPU-minutes."]}}